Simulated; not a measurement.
{"property": "capture of carriers at a defect's level", "host": "silicon", "formula": "Si", "space_group": "Fd-3m", "defect": "an interstitial Tc", "symbol": "Tc_i", "level": "(0/-1)", "series": ["Capture at the levels of Tc_i in silicon", "Capture at the (0/-1) level of Tc_i in silicon, alone and with a neighbouring defect", "Capture at the (0/-1) level of interstitials in silicon", "Capture at the (0/-1) level of interstitial Tc, in several hosts"], "method": "Every value is calculated by DFT, and not measured, in our plane-wave PAW DFT code. Each is under its method's name: the screened hybrid HSE06; DD-r²SCAN, which is r²SCAN with a share of 1/ε∞ = 0.089 of unscreened exact exchange; the middle-range hybrid HISS; or plain r²SCAN, whose gap is too narrow. The cell has 216 sites, on r²SCAN's lattice, with a shifted 2×2×2 k-mesh and smooth cutoffs centred on 330 eV (HSE06 and HISS) and 480 eV (DD-r²SCAN and r²SCAN). Each charge's start came from a search of many sites, shapes and spins in r²SCAN and HSE06. HSE06 relaxed those starts. To find two states that a downhill path joins, one charge's structure is then given the other charge and relaxed. Each method relaxed both states at those spins, and followed each along the line through the minima, with closed shells kept unpolarised. Lower electronic states were searched for at both minima's structures, and not at the other points. The points take a looser SCF tolerance than the default, which moved a test's energy by under 0.2 meV. Where the carrier leaves its orbital on the defect, the difference of the two curves is extended as a straight line. Levels have Kumagai and Oba's correction (Phys. Rev. B 89, 195205), and count from that method's own band edges. Cross-sections follow Alkauskas, Yan and Van de Walle (Phys. Rev. B 90, 075202), on each method's anharmonic curves. All take HSE06's electron–phonon coupling with the bands within 26 meV of the edge, uncorrected for the cell's charge, and a point charge's Sommerfeld factor at HSE06's harmonic mean mass. That analysis is by our own code. There is no spin–orbit coupling, dispersion term, vibrational entropy or narrowing of the gap by vibrations.", "lab_check": {"result": "This kind missed most of the marks that were set before it was compared with measurements. Only its levels passed. The figures are HSE06's, mostly for Si, Ge and GaN, and no gate oxide or silicon nitride was checked.", "levels": "Passed in HSE06 and DD-r²SCAN, and missed in the other two. 55 of 57 were found, and missed by 0.13 eV on average (10% of the gap), and by up to 0.67. DD-r²SCAN's missed by 0.13, HISS's by 0.18 and r²SCAN's by 0.28. Differences within a host missed by 0.14 eV, which is 90% of their mean size, though those over 0.2 eV had the right sign in 93% of pairs. The only three in oxides (Ga₂O₃ and ZnO) were all about 0.4 eV too shallow (34 to 71% of their depth). HSE06's gaps of GaN and AlN are 8% too narrow, and the other hybrids' 5 to 16% too wide. Oxides' gaps may be further off.", "relaxation_energies": "Missed. 20 were too large by 0.17 eV on average (53% of the measured mean), as an offset and not a factor, and the other hybrids' were larger still. In GaN about 0.07 eV of that comes from how the measured ones are defined. Changes within a host were good to 28%, and those over 0.1 eV had the right sign in 96% of pairs. Ten phonon energies were 37% too low, largely as they leave out the ions beyond the cell.", "light": "Missed. All 16 energies were too low, by 0.45 eV on average (17%; DD-r²SCAN's missed by 12% and HISS's by 11%) and by up to 1.3 in ZnO, though changes over 0.2 eV within a host all had the right sign. Ten widths in GaN were within 11% on average, but their order was unreliable.", "cross_sections": "Missed badly. 30 of 44 got a value. The 16 that release under three times their relaxation energy were off by a median factor of 10, and by up to 10⁵. The other 14 were off by a median factor of about 6,000, and by up to 10¹⁰ or more, nearly all too low, as were all 7 at attractive centres.", "barriers": "Missed. The cross-sections' own had a value for only 11, which missed by 0.02 eV on average, or as much as their size. Of the 16 classical barriers on the curves, 8 were under 0.1 eV, and the rest were 0.12 to 2.3 eV. So a high barrier or a small cross-section here doesn't show that the real capture is slow."}, "known_error": "A random sample, of 69 levels of 25 defects, was repeated in HSE06 in a cell about twice as large, at one k-point. In gaps over 2 eV the levels moved by 0.3% of the gap on average, the relaxation energies by 1.5% of their mean and the barriers by 5% of theirs. In narrower gaps those were 1.3%, 7% and 27%, the last mostly in a few cases. Cross-sections typically moved under twofold, but at worst by over 10⁵ (in Ge). By the later, fuller set of those repeats, about one in nine distances between the minima, and one in seven Huang–Rhys factors, moved by 10% or more. Searching 26 crossings in all coordinates changed their barriers by about 20% of their mean, and lowered 5 by over 0.1 eV. In a small cell, VASP's HSE06 repeated 172 sums of the two relaxation energies to 0.3% of their mean in the wider gaps, and to 0.5% in the narrower. In one more it ended in another electronic state, and was 55% higher. A barrier that rests on an extended curve is rough. Searching 47 defects again, with three times the random moves, found a state that was over 0.1 eV lower at 5 of their 154 stable charges (3%), all in oxides.", "definitions": "Q is the mass-weighted distance along the straight line from the higher charge's minimum (x = 0) to the lower's (x = 1). A charge's relaxation energy is its energy at the other's structure above its own minimum. Its phonon energy is from the cell's curvature along Q about that minimum, and its Huang–Rhys factor counts the phonons in its relaxation. A barrier on the curves is the least classical energy at which the two states meet, with the carrier at its band's edge. Tunnelling or a crossing off the line can make a real activation energy far lower, and a repulsive centre's field adds to it. Marcus's is (released − λ)²/4λ, for the mean relaxation energy λ, where the two are within twofold. A capture is inverted if it releases more than the final charge's relaxation energy. Light's energies are vertical ones, between the level and that band's edge. They're given where they lie in the gap and both charges keep the carrier on the defect, and don't show that it glows. A width is at half height, for a Gaussian. It takes one vibration along the line for all those in the cell, and so is narrower than they would give wherever soft and stiff ones both take part. A cross-section is for direct capture by many phonons alone, into one final structure, and is the coefficient over √(3kT/m), with the density-of-states mass. It leaves out capture through excited or hydrogen-like states, other vibrations, Auger capture and light, so a real one can be far larger. The carrier is taken to be in its band, though many oxides trap holes by themselves. A host's atom between the sites, with an empty site beside it, has sometimes just swung aside by about 1 Å, with its bonds whole. A small v is a vacancy.", "band_gap_eV": {"HSE06": 1.14, "DD-r²SCAN": 1.15, "HISS": 1.42, "r²SCAN": 0.77}, "level_above_valence_band_eV": {"HSE06": 0.97, "DD-r²SCAN": 0.88, "HISS": 1.23, "r²SCAN": 0.65}, "distance_between_the_minima_u½Å": {"HSE06": 0.43, "DD-r²SCAN": 0.41, "HISS": 0.43, "r²SCAN": 0.39}, "longest_move_of_an_atom_Å": {"HSE06": 0.02, "DD-r²SCAN": 0.02, "HISS": 0.02, "r²SCAN": 0.02}, "states": [{"charge": 0, "net_spin_μB": 1, "structure_in_HSE06": "One Tc lies between the sites, with 10 Si at 2.44 to 2.73 Å.", "relaxation_energy_eV": {"HSE06": 0.02, "DD-r²SCAN": 0.02, "HISS": 0.02, "r²SCAN": 0.02}, "phonon_energy_meV": {"HSE06": 29, "DD-r²SCAN": 29, "HISS": 29, "r²SCAN": 29}, "Huang_Rhys_factor": {"HSE06": 0.63, "DD-r²SCAN": 0.59, "HISS": 0.65, "r²SCAN": 0.54}}, {"charge": -1, "net_spin_μB": 2, "structure_in_HSE06": "One Tc lies between the sites, with 10 Si at 2.44 to 2.71 Å.", "relaxation_energy_eV": {"HSE06": 0.02, "DD-r²SCAN": 0.02, "HISS": 0.02, "r²SCAN": 0.02}, "phonon_energy_meV": {"HSE06": 29, "DD-r²SCAN": 29, "HISS": 29, "r²SCAN": 29}, "Huang_Rhys_factor": {"HSE06": 0.61, "DD-r²SCAN": 0.58, "HISS": 0.65, "r²SCAN": 0.53}}], "electron_capture": {"reaction": "Tc_i(0) + e⁻ → Tc_i(-1)", "centre": "neutral", "energy_released_eV": {"HSE06": 0.17, "DD-r²SCAN": 0.27, "HISS": 0.19, "r²SCAN": 0.12}, "barrier_on_the_curves_eV": {"HSE06": 0.42, "DD-r²SCAN": 1.36, "HISS": 0.48, "r²SCAN": 0.22}, "Marcus's_barrier_eV": {"HSE06": 0.34, "DD-r²SCAN": 0.95, "HISS": 0.38, "r²SCAN": 0.19}, "emitted_light_eV": {"HSE06": 0.16, "DD-r²SCAN": 0.25, "HISS": 0.17, "r²SCAN": 0.11}, "its_width_at_0_K_eV": {"HSE06": 0.05, "DD-r²SCAN": 0.05, "HISS": 0.05, "r²SCAN": 0.05}, "absorbed_light_that_frees_the_carrier_eV": {"HSE06": 0.19, "DD-r²SCAN": 0.29, "HISS": 0.21, "r²SCAN": 0.14}, "doubts_on_the_cross_section": "In HSE06 the capture releases over three times its relaxation energy, where one vibration gives far too little, and other routes usually take over.", "direct_multiphonon_cross_section_at_300_K_cm²": {"HSE06": 9e-18, "DD-r²SCAN": 6.7e-21, "HISS": 4.7e-18, "r²SCAN": 8.7e-17}, "its_range_among_the_hybrids_in_decades": 3.1, "in_HSE06": {"coupling_eV_per_u½Å": 0.01, "coupling_taken_at": "Tc_i(-1)", "Sommerfeld_factor_at_300_K": 1.0, "coefficient_at_300_K_cm³_per_s": 1.9e-10, "cross_section_cm²": {"150 K": 3.9e-18, "450 K": 1.9e-17}, "its_activation_energy_near_300_K_eV": 0.04}}, "hole_capture": {"reaction": "Tc_i(-1) + h⁺ → Tc_i(0)", "centre": "attractive", "energy_released_eV": {"HSE06": 0.97, "DD-r²SCAN": 0.88, "HISS": 1.23, "r²SCAN": 0.65}, "barrier_rests_on_an_extended_curve_in": "HSE06, DD-r²SCAN, HISS and r²SCAN", "barrier_on_the_curves_eV": {"HSE06": "over 2.5", "DD-r²SCAN": "over 2.5", "HISS": "over 2.5", "r²SCAN": "over 2.5"}, "Marcus's_barrier_eV": {"HSE06": "over 2.5", "DD-r²SCAN": "over 2.5", "HISS": "over 2.5", "r²SCAN": "over 2.5"}, "emitted_light_eV": {"HSE06": 0.95, "DD-r²SCAN": 0.86, "HISS": 1.21, "r²SCAN": 0.63}, "its_width_at_0_K_eV": {"HSE06": 0.05, "DD-r²SCAN": 0.05, "HISS": 0.06, "r²SCAN": 0.05}, "absorbed_light_that_frees_the_carrier_eV": {"HSE06": 0.98, "DD-r²SCAN": 0.89, "HISS": 1.25, "r²SCAN": 0.66}, "doubts_on_the_cross_section": "In HSE06 the capture releases over three times its relaxation energy, where one vibration gives far too little, and other routes usually take over. The coupling along the line is very weak, as it is where symmetry forbids it, so other vibrations, or a band just past the edge, may carry the capture. An attractive centre often captures much faster through its hydrogen-like states.", "direct_multiphonon_cross_section_at_300_K_cm²": {"HSE06": "under 1e-24", "DD-r²SCAN": "under 1e-24", "HISS": "under 1e-24", "r²SCAN": "under 1e-24"}, "in_HSE06": {"coupling_eV_per_u½Å": 0.0003, "coupling_taken_at": "Tc_i(0)", "Sommerfeld_factor_at_300_K": 6.9}}, "agreement_between_methods": {"the_level_lies": {"in the gap's upper half": "HSE06, DD-r²SCAN, HISS and r²SCAN"}, "the_lower_barrier_on_the_curves_is": {"the electron's": "HSE06, DD-r²SCAN, HISS and r²SCAN"}, "the_electron's_capture_is": {"inverted": "HSE06, DD-r²SCAN, HISS and r²SCAN"}, "the_hole's_capture_is": {"inverted": "HSE06, DD-r²SCAN, HISS and r²SCAN"}, "range_of_λ_among_the_hybrids_as_percent_of_its_mean": 11}, "atoms_in_HSE06": {"orbital_that_takes_the_carrier": "By Löwdin's projections at x = 0.5 and one k-point, which can make like atoms differ, it has 39% on Tc1 (mostly d), 8% on Si4 (mostly p), 8% on Si3 (mostly p), 8% on Si2 (mostly p) and 8% on Si1 (mostly p), and 6% on the half of the atoms that is furthest from the defect.", "bonds_and_near_distances_that_change_most_Å_from_0_to_-1": ["Si10–Tc1 2.728 → 2.712", "Si9–Tc1 2.728 → 2.713", "Si8–Tc1 2.726 → 2.712", "Si7–Tc1 2.726 → 2.713", "Si1–Si14 2.327 → 2.315", "Si15–Si2 2.327 → 2.315"], "columns": "atom | place at x = 0, in Å from the defect's middle | move to x = 1, in Å | moments at x = 0 and 1, in μB", "nearest_atoms": ["Tc1 | 0.00 0.00 0.00 | 0.00 0.00 0.00 | 0.51 0.97", "Si1 | -1.41 1.41 1.40 | 0.00 0.00 0.01 | 0.06 0.12", "Si2 | 1.41 -1.41 1.40 | 0.00 0.00 0.01 | 0.06 0.12", "Si3 | -1.41 -1.41 -1.40 | 0.00 0.00 -0.01 | 0.06 0.12", "Si4 | 1.41 1.41 -1.40 | 0.00 0.00 -0.01 | 0.06 0.12", "Si5 | 0.00 0.00 2.72 | 0.00 0.00 -0.01 | 0.00 0.02", "Si6 | 0.00 0.00 -2.72 | 0.00 0.00 0.01 | 0.00 0.02", "Si7 | 0.00 -2.73 0.00 | 0.00 0.01 0.00 | 0.01 0.02", "Si8 | 0.00 2.73 0.00 | 0.00 -0.01 0.00 | 0.01 0.02", "Si9 | 2.73 0.00 0.00 | -0.02 0.00 0.00 | 0.01 0.02", "Si10 | -2.73 0.00 0.00 | 0.01 0.00 0.00 | 0.01 0.02", "Si11 | -1.37 -1.37 4.06 | 0.01 0.01 0.00 | 0.00 0.01", "Si12 | -1.37 1.37 -4.06 | 0.01 -0.01 0.00 | 0.00 0.01", "Si13 | 1.37 -1.37 -4.06 | -0.01 0.01 0.00 | 0.00 0.01", "Si14 | -2.75 2.75 2.75 | 0.00 0.00 -0.01 | 0.01 0.02", "Si15 | 2.75 -2.75 2.75 | -0.01 0.01 -0.01 | 0.01 0.02"]}, "curves_in_HSE06": {"columns": "x | Q in u½Å | the cell's energy in eV above its own minimum, of Tc_i(0) | of Tc_i(-1). Brackets mark a point that the curve leaves out, as one charge's electrons are changing their state there or before it, and a dash one that wasn't obtained.", "points": ["-12.25 | -5.21 | 2.594 | 2.932", "-8.93 | -3.80 | 1.395 | 1.672", "-5.81 | -2.47 | 0.596 | 0.796", "-2.78 | -1.18 | 0.138 | 0.249", "0.00 | 0.00 | 0.000 | 0.018", "0.50 | 0.21 | 0.004 | 0.004", "1.00 | 0.43 | 0.018 | 0.000", "3.81 | 1.62 | (0.234) | 0.142", "6.77 | 2.88 | – | 0.605", "9.75 | 4.15 | – | 1.405", "12.84 | 5.46 | – | 2.605"]}, "host_crystal": {"primitive_cell_Å": ["0.0000 2.7221 -2.7221", "-2.7221 -2.7221 0.0000", "0.0000 2.7221 2.7221"], "supercell_matrix": [[-3, -6, -3], [-3, 0, 3], [-3, 0, -3]], "nearest_image_Å": 16.3, "means_over_directions_in_HSE06": {"optical_permittivity": 11.22, "static_permittivity": 11.2}, "masses_of_one_band_and_valley_in_HSE06": {"electron": {"density_of_states": 0.32, "harmonic_mean": 0.26}, "hole": {"density_of_states": 0.57, "harmonic_mean": 0.22}}}, "run_times": ["HSE06 relaxation and search for lower electronic states in our DFT code, 3 runs (217 atoms): 32 to 91 s each on one H200.", "HSE06 in our DFT code: both charges' relaxations, the points of both curves, and the searches for lower electronic states (217 atoms): 404 s on one H200.", "HSE06 relaxation of the perfect supercell, and band edges in the primitive cell, in our DFT code (216 atoms): 14 s on one H100.", "HSE06 electron–phonon couplings with the band edges in our DFT code (217 atoms): 384 s on one H200.", "DD-r²SCAN in our DFT code: both charges' relaxations, the points of both curves, and the searches for lower electronic states (217 atoms): 787 s on one H200.", "DD-r²SCAN relaxation of the perfect supercell, and band edges in the primitive cell, in our DFT code (216 atoms): 21 s on one H100.", "HISS in our DFT code: both charges' relaxations, the points of both curves, and the searches for lower electronic states (217 atoms): 456 s on one H200.", "HISS relaxation of the perfect supercell, and band edges in the primitive cell, in our DFT code (216 atoms): 37 s on one H200.", "r²SCAN in our DFT code: both charges' relaxations, the points of both curves, and the searches for lower electronic states (217 atoms): 3,347 s on 32 vCPUs (AMD EPYC).", "r²SCAN relaxation of the perfect supercell, and band edges in the primitive cell, in our DFT code (216 atoms): 62 s on 32 vCPUs (AMD EPYC)."]}